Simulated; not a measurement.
{"material": "Mo(110) on TiN(001) (rock salt structure)", "family": "metal films on conducting carbides and nitrides", "design": {"metal": "Mo(110)", "substrate": "TiN(001)"}, "interface": "Mo(110) on TiN(001) (rock salt structure)", "metal_structure": "bcc", "model": "A clean film on a clean face, at 0 K. It is strained to a common cell with at least six of its atoms to a layer, and never to a smaller one or a multiple of that, even where the two lattices match, so it usually meets the face at many different sites. The work of adhesion is the work to part them, or twice the metal's surface energy if that is less. The contact angle follows from it by the Young–Dupré equation.", "method": "r²SCAN+rVV10 with PAW at 450 eV, in the DFT code. The learned potential PET-MAD searched for the face's reconstruction and the film's placing, and DFT relaxed the lowest that it found, with the ceramic's lower half held and the film's outer layers rigid. There is no dipole correction. Each material's crystal and surface energy, and an insulator's band edges, were calculated once beforehand, and aren't among this design's timed runs.", "check_against_measurements": {"summary": "The work of adhesion was compared with published wetting, mostly read at second hand (Samsonov 1980, Xiao 1996, Nicholas 1998, Frage 2002, and others). Nearly all is of liquid drops, whose works were divided by 0.78, the median ratio of the liquids' measured tensions to the calculated surface energies. Only six pairs on these crystals were scored, too few for a verdict. Changes between Ag, Cu, Co and Ni on TiN were 0.89 J/m² off, against 1.68 for predicting none. The one change of substrate was 2.7 J/m² off, against a single doubtful angle for Co on ZrN, so the least change is supported only for a change of metal. On TiN and TiC, Ag, Cu, Co and Sn came out 0.5 to 1.2 J/m² too high. Pairs that reacted in the laboratory or were disputed were left out, though some are allowed here, such as Co on TiC. The angle was not scored, and the height is unchecked. Those six are all on the rock salt structure. Two that were found later, Cu on Mo₂C and Ag on Ti₂SnC, were missed by 0.1 and 0.2 J/m². The second was calculated to wet fully, so its value is just twice silver's surface energy. The other structures are unchecked, as are films of Sb, Bi and compounds.", "properties": {"work of adhesion": {"bar": "missed, with an error in a change of 1.30 J/m² where at most 0.45 was allowed, on 4 independent changes where 8 were needed", "least_change_taken_as_resolved": "1.5 J/m²"}}}, "work_of_adhesion_J_per_m2": 2.71, "work_to_part_J_per_m2": 2.71, "work_to_part_before_sides_relax_J_per_m2": 3.35, "work_to_part_by_PET_MAD_J_per_m2": 1.87, "contact_angle_degrees": 101, "metal_surface_energy_J_per_m2": 3.37, "ceramic_surface_energy_mean_of_both_faces_J_per_m2": 1.86, "first_layer_above_highest_ceramic_atom_angstrom": 2.31, "first_layer_to_nearest_ceramic_atom": {"Mo–Ti": {"least_angstrom": 2.61, "mean_angstrom": 2.74}, "Mo–N": {"least_angstrom": 2.21, "mean_angstrom": 2.65}}, "area_angstrom2": 80.3, "film_principal_strains": [-0.0143, -0.028], "angle_as_laid_between_film_shortest_in_plane_bond_and_face_shortest_repeat_degrees": 21.8, "k_mesh": [4, 2, 1], "structure_relaxed_by_PET_MAD": {"cell_angstrom": [[2.988, 5.975, 0.0], [-11.951, 2.988, 0.0], [0.0, 0.0, 26.576]], "elements": ["Ti", "Ti", "Ti", "Ti", "Ti", "Ti", "Ti", "Ti", "Ti", "N", "N", "N", "N", "N", "N", "N", "N", "N", "Ti", "Ti", "Ti", "Ti", "Ti", "Ti", "Ti", "Ti", "Ti", "N", "N", "N", "N", "N", "N", "N", "N", "N", "Ti", "Ti", "Ti", "Ti", "Ti", "Ti", "Ti", "Ti", "Ti", "N", "N", "N", "N", "N", "N", "N", "N", "N", "Ti", "Ti", "Ti", "Ti", "Ti", "Ti", "Ti", "Ti", "Ti", "N", "N", "N", "N", "N", "N", "N", "N", "N", "Mo", "Mo", "Mo", "Mo", "Mo", "Mo", "Mo", "Mo", "Mo", "Mo", "Mo", "Mo", "Mo", "Mo", "Mo", "Mo", "Mo", "Mo", "Mo", "Mo", "Mo", "Mo", "Mo", "Mo", "Mo", "Mo", "Mo", "Mo", "Mo", "Mo", "Mo", "Mo", "Mo", "Mo", "Mo", "Mo", "Mo", "Mo", "Mo", "Mo", "Mo", "Mo", "Mo", "Mo", "Mo", "Mo", "Mo", "Mo"], "positions_angstrom": [[-7.469, 4.481, 5.66], [-7.469, 7.469, 5.66], [-4.482, 4.481, 5.66], [-4.482, 7.469, 5.66], [-1.494, 4.481, 5.66], [-4.482, 1.493, 5.66], [-10.457, 4.481, 5.66], [1.494, 4.481, 5.66], [-1.494, 1.493, 5.66], [-8.963, 5.975, 5.5], [2.987, 5.975, 5.5], [-5.976, 5.975, 5.5], [-8.963, 2.987, 5.5], [-2.988, 5.975, 5.5], [-5.976, 2.987, 5.5], [-0.0, 2.987, 5.5], [-0.0, 5.975, 5.5], [-2.988, 2.987, 5.5], [-8.963, 2.988, 7.657], [-8.963, 5.975, 7.657], [-5.975, 2.988, 7.657], [-5.975, 5.975, 7.657], [-2.988, 2.988, 7.657], [-2.988, 5.975, 7.657], [0.0, 0.0, 7.657], [0.0, 2.988, 7.657], [0.0, 5.975, 7.657], [-7.469, 4.481, 7.657], [-7.469, 7.469, 7.657], [-4.482, 4.481, 7.657], [-4.482, 7.469, 7.657], [-1.494, 4.481, 7.657], [-4.482, 1.494, 7.657], [-10.457, 4.481, 7.657], [1.494, 4.481, 7.657], [-1.494, 1.494, 7.657], [-7.46, 4.486, 9.731], [-7.472, 7.469, 9.753], [-4.465, 4.486, 9.772], [-4.488, 7.473, 9.757], [-1.494, 4.472, 9.776], [-4.481, 1.508, 9.77], [-10.469, 4.479, 9.745], [1.498, 4.482, 9.761], [-1.51, 1.497, 9.776], [-8.96, 5.977, 9.764], [-0.006, -0.004, 9.81], [-5.966, 5.982, 9.798], [-8.968, 2.984, 9.765], [-2.982, 5.98, 9.797], [-5.967, 2.991, 9.785], [-0.003, 2.985, 9.801], [-0.003, 5.974, 9.801], [-2.986, 2.99, 9.854], [-9.034, 3.01, 11.842], [-8.88, 5.95, 11.842], [-6.059, 2.983, 11.87], [-5.925, 5.963, 11.919], [-2.986, 2.982, 12.046], [-2.975, 5.971, 11.886], [2.931, 6.003, 11.928], [0.076, 3.008, 11.902], [-0.013, 5.99, 11.893], [-7.47, 4.482, 11.786], [-7.464, 7.456, 11.989], [-4.475, 4.521, 11.985], [-4.532, 7.516, 11.905], [-1.462, 4.488, 11.933], [-4.52, 1.504, 11.926], [-10.439, 4.471, 11.857], [1.549, 4.446, 11.914], [-1.509, 1.473, 11.98], [-7.117, 6.347, 14.317], [-6.011, 10.558, 14.363], [-7.898, 8.808, 14.363], [-10.13, 7.143, 14.126], [-8.962, 11.284, 14.482], [-10.917, 9.647, 14.3], [-13.102, 7.71, 14.093], [-11.992, 12.033, 14.655], [-13.832, 10.329, 14.088], [-16.019, 8.448, 14.32], [-15.007, 12.791, 14.432], [-4.86, 7.97, 14.156], [-5.513, 5.969, 16.561], [-4.532, 10.157, 16.555], [-6.487, 8.418, 16.553], [-8.514, 6.698, 16.548], [-7.475, 10.944, 16.575], [-9.498, 9.138, 16.573], [-11.483, 7.474, 16.523], [-10.457, 11.679, 16.646], [-12.496, 9.862, 16.559], [-14.461, 8.232, 16.564], [-13.522, 12.392, 16.639], [-15.472, 10.632, 16.514], [-7.005, 6.311, 18.853], [-6.009, 10.544, 18.853], [-8.001, 8.801, 18.853], [-9.993, 7.058, 18.853], [-8.997, 11.291, 18.853], [-10.988, 9.548, 18.853], [-12.98, 7.805, 18.853], [-11.984, 12.038, 18.853], [-13.976, 10.295, 18.853], [-15.968, 8.552, 18.853], [-14.972, 12.784, 18.853], [-5.013, 8.054, 18.853], [-5.511, 5.938, 21.076], [-4.515, 10.17, 21.076], [-6.507, 8.428, 21.076], [-8.499, 6.685, 21.076], [-7.503, 10.917, 21.076], [-9.495, 9.174, 21.076], [-11.486, 7.432, 21.076], [-10.49, 11.664, 21.076], [-12.482, 9.921, 21.076], [-14.474, 8.179, 21.076], [-13.478, 12.411, 21.076], [-15.47, 10.668, 21.076]]}, "structure_relaxed_by_DFT": {"cell_angstrom": [[2.988, 5.975, 0.0], [-11.951, 2.988, 0.0], [0.0, 0.0, 26.576]], "elements": ["Ti", "Ti", "Ti", "Ti", "Ti", "Ti", "Ti", "Ti", "Ti", "N", "N", "N", "N", "N", "N", "N", "N", "N", "Ti", "Ti", "Ti", "Ti", "Ti", "Ti", "Ti", "Ti", "Ti", "N", "N", "N", "N", "N", "N", "N", "N", "N", "Ti", "Ti", "Ti", "Ti", "Ti", "Ti", "Ti", "Ti", "Ti", "N", "N", "N", "N", "N", "N", "N", "N", "N", "Ti", "Ti", "Ti", "Ti", "Ti", "Ti", "Ti", "Ti", "Ti", "N", "N", "N", "N", "N", "N", "N", "N", "N", "Mo", "Mo", "Mo", "Mo", "Mo", "Mo", "Mo", "Mo", "Mo", "Mo", "Mo", "Mo", "Mo", "Mo", "Mo", "Mo", "Mo", "Mo", "Mo", "Mo", "Mo", "Mo", "Mo", "Mo", "Mo", "Mo", "Mo", "Mo", "Mo", "Mo", "Mo", "Mo", "Mo", "Mo", "Mo", "Mo", "Mo", "Mo", "Mo", "Mo", "Mo", "Mo", "Mo", "Mo", "Mo", "Mo", "Mo", "Mo"], "positions_angstrom": [[-7.469, 4.481, 5.66], [-7.469, 7.469, 5.66], [-4.482, 4.481, 5.66], [-4.482, 7.469, 5.66], [-1.494, 4.481, 5.66], [-4.482, 1.493, 5.66], [-10.457, 4.481, 5.66], [1.494, 4.481, 5.66], [-1.494, 1.493, 5.66], [-8.963, 5.975, 5.5], [2.987, 5.975, 5.5], [-5.976, 5.975, 5.5], [-8.963, 2.987, 5.5], [-2.988, 5.975, 5.5], [-5.976, 2.987, 5.5], [-0.0, 2.987, 5.5], [-0.0, 5.975, 5.5], [-2.988, 2.987, 5.5], [-8.963, 2.988, 7.657], [-8.963, 5.975, 7.657], [-5.975, 2.988, 7.657], [-5.975, 5.975, 7.657], [-2.988, 2.988, 7.657], [-2.988, 5.975, 7.657], [0.0, 0.0, 7.657], [0.0, 2.988, 7.657], [0.0, 5.975, 7.657], [-7.469, 4.481, 7.657], [-7.469, 7.469, 7.657], [-4.482, 4.481, 7.657], [-4.482, 7.469, 7.657], [-1.494, 4.481, 7.657], [-4.482, 1.494, 7.657], [-10.457, 4.481, 7.657], [1.494, 4.481, 7.657], [-1.494, 1.494, 7.657], [-7.461, 4.487, 9.746], [-7.47, 7.467, 9.773], [-4.474, 4.485, 9.764], [-4.494, 7.47, 9.775], [-1.488, 4.474, 9.779], [-4.487, 1.502, 9.78], [-10.465, 4.472, 9.754], [1.504, 4.482, 9.781], [-1.502, 1.494, 9.766], [-8.96, 5.975, 9.772], [-0.002, 0.001, 9.801], [-5.973, 5.976, 9.795], [-8.97, 2.987, 9.775], [-2.988, 5.975, 9.797], [-5.974, 2.989, 9.783], [-0.0, 2.987, 9.793], [-0.001, 5.977, 9.798], [-2.989, 2.989, 9.83], [-9.031, 3.001, 11.844], [-8.891, 5.951, 11.834], [-6.04, 2.98, 11.852], [-5.927, 5.955, 11.911], [-2.983, 2.978, 11.987], [-2.981, 5.959, 11.882], [2.93, 6.009, 11.917], [0.052, 3.009, 11.87], [-0.007, 5.991, 11.889], [-7.475, 4.476, 11.802], [-7.466, 7.455, 11.961], [-4.478, 4.517, 11.952], [-4.531, 7.522, 11.891], [-1.459, 4.487, 11.915], [-4.526, 1.502, 11.91], [-10.439, 4.476, 11.858], [1.543, 4.434, 11.898], [-1.508, 1.473, 11.945], [-7.1, 6.343, 14.301], [-6.016, 10.544, 14.356], [-7.914, 8.778, 14.344], [-10.134, 7.136, 14.11], [-8.997, 11.265, 14.444], [-10.933, 9.602, 14.323], [-13.116, 7.704, 14.102], [-11.998, 12.024, 14.599], [-13.825, 10.317, 14.09], [-16.012, 8.473, 14.334], [-14.976, 12.786, 14.412], [-4.862, 7.962, 14.155], [-5.515, 5.956, 16.553], [-4.533, 10.16, 16.525], [-6.48, 8.397, 16.543], [-8.522, 6.698, 16.537], [-7.481, 10.914, 16.539], [-9.496, 9.133, 16.559], [-11.49, 7.45, 16.524], [-10.468, 11.658, 16.612], [-12.498, 9.866, 16.548], [-14.459, 8.207, 16.552], [-13.511, 12.393, 16.608], [-15.465, 10.628, 16.517], [-7.006, 6.3, 18.816], [-6.01, 10.533, 18.816], [-8.002, 8.79, 18.816], [-9.994, 7.047, 18.816], [-8.998, 11.28, 18.816], [-10.99, 9.537, 18.816], [-12.981, 7.794, 18.816], [-11.985, 12.027, 18.816], [-13.977, 10.284, 18.816], [-15.969, 8.541, 18.816], [-14.973, 12.774, 18.816], [-5.014, 8.043, 18.816], [-5.512, 5.927, 21.039], [-4.516, 10.159, 21.039], [-6.508, 8.417, 21.039], [-8.5, 6.674, 21.039], [-7.504, 10.906, 21.039], [-9.496, 9.164, 21.039], [-11.488, 7.421, 21.039], [-10.492, 11.653, 21.039], [-12.483, 9.91, 21.039], [-14.475, 8.168, 21.039], [-13.479, 12.4, 21.039], [-15.471, 10.657, 21.039]]}, "run_times": ["search of a film's placings with PET-MAD (120 atoms): 40 s on 16 vCPUs (AMD EPYC).", "r²SCAN+rVV10 relaxation of a slab, 5 runs (48 to 120 atoms): 34 to 310 s each on 16 vCPUs (AMD EPYC, Intel Xeon)."]}